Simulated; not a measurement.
{"material": "amorphous SiO₂/largely crystalline HfO₂ with an oxide layer of 75% B and 25% La", "family": "dipole layers between amorphous silica and largely crystalline hafnia", "design": {"dopant": "B", "codopant": "La", "share": 25}, "added_cations_1e14_per_cm2": {"B": 5.44, "La": 1.81}, "method": "Learned potentials made this structure. NEP89 quenched the two films, and PET-MAD relaxed them, and then, with every mass set to 25 u, melted the middle of the stack at 5000 K, held it at 3200 K for 4.5 ps, cooled it to 1400 K in 9 ps and then to 100 K, and relaxed it. r²SCAN at 500 eV (PAW, Γ point, dipole correction) then relaxed it for up to 12 steps, towards 0.12 eV/Å. Atoms tagged 0 stayed where the potentials put them, and those tagged 2 moved as one body. The undoped stacks' and crystalline oxides' values were calculated beforehand in the DFT code, with the same PAW files. A threshold shift is the vacuum step of a blank, which is the same stack with a layer of HfO₂, less this stack's.", "check_against_measurements": "This method missed its check: for six elements, differences between mean shifts were 0.32 V off, where 0.25 was allowed and predicting no change gives 0.44. That supports a large change's direction, and not its size. The other quantities are unchecked.", "limits": "There is no silicon channel, gate metal or fixed charge, and the layer was put at the interface by hand. The potentials have no explicit long-range electrostatics. PET-MAD's energies favour large dipoles more than r²SCAN's do, so it probably exaggerates differences between layers. The slab's free faces can set its gap. The melt's height is fixed by an assumed volume for each oxide, which the added thickness mostly repeats.", "note": "This is one small glass. Its step scatters from glass to glass by 0.6 to 1.2 V, depending on the layer, so only the mean of many is a prediction. A state's shares are as the DFT code divides it among the atoms, and another division would give other shares.", "zero_of_the_shifts": "The blank only adds HfO₂ to HfO₂, which should shift nothing, yet its vacuum step lies 0.26 ± 0.05 V from that of the stack with no layer, for an unknown cause. So the zero of these shifts is unsure by about that much, and those from the blank were mostly more negative than the measured ones.", "threshold_shift_of_all_cells_V": {"mean": -0.348, "standard_error": 0.078, "cells": 126, "mean_from_the_stack_with_no_layer": -0.085}, "r2SCAN": {"vacuum_step_hafnia_less_silica_eV": -3.239, "slab_gap_eV": 2.79, "highest_filled_state_shares": {"O": 0.95, "Si": 0.04, "Hf": 0.0, "La": 0.0, "B": 0.0}, "lowest_empty_state_shares": {"O": 0.35, "Si": 0.0, "Hf": 0.4, "La": 0.23, "B": 0.01}, "threshold_shift_V": 1.295, "largest_force_left_eV_per_angstrom": 0.184, "dopants": {"B": {"effective_coordination_number": 3.02, "oxygen_bond_angstrom": 1.381, "share_of_its_oxygens_on_Si": 0.41, "share_of_its_oxygens_on_Hf": 0.53}, "La": {"effective_coordination_number": 4.76, "oxygen_bond_angstrom": 2.428, "share_of_its_oxygens_on_Si": 0.42, "share_of_its_oxygens_on_Hf": 0.75}}, "Si_O_Si_bridges": 40, "oxygens_on_one_Si": 17, "O_O_bonds": 0}, "structure_from_the_learned_potentials": {"cell_angstrom": [10.5, 10.5, 29.0], "elements": "O O O O O Si Si O Si Si Si Si O O O O O O Si O O O Si O Si Si O Si Si O O O O O O Si O O O O Si O O O O Si Si Si O O O Si Si Si O O O O O O O Si O O O Si O O Si Si O O Hf Hf O Hf Hf O Hf O O O O O Hf O O O O Hf O O Hf Hf Hf Hf Hf O Hf O O Hf Hf O O O O O O O O Hf O O Hf O Hf O O O O O Hf O O Hf O O O O O Hf O O O O Hf O Hf O O O Hf O O O La La B O O B O B O B O O O O O O B B", "tags": "11100010101011010011110001001100010111001110101101010011110111000111000021212112221112111112212111112221211122222222222121111112212221112112122211111111111111111111", "positions_angstrom": [[7.57, 0.708, 9.97], [2.037, 6.871, 10.438], [9.692, 0.447, 13.417], [3.056, 2.138, 5.347], [9.836, 2.84, 7.639], [6.588, 8.017, 8.596], [7.084, 7.075, 15.671], [6.633, 6.939, 7.392], [2.689, 8.227, 9.596], [5.746, 5.693, 6.904], [6.034, 3.533, 11.398], [9.728, 3.36, 6.085], [9.171, 9.433, 10.591], [3.752, 3.035, 14.839], [7.892, 8.933, 8.442], [0.704, 1.381, 9.714], [4.562, 0.267, 6.514], [6.863, 2.815, 7.579], [6.609, 6.602, 11.425], [3.1, 0.588, 10.733], [6.897, 2.264, 11.95], [6.419, 7.23, 9.972], [1.737, 2.535, 6.18], [1.404, 1.349, 7.256], [3.181, 6.99, 6.76], [0.704, 6.039, 10.164], [0.522, 5.616, 8.588], [4.098, 9.515, 7.38], [9.256, 8.074, 11.455], [3.729, 5.478, 13.935], [2.936, 9.624, 8.532], [5.341, 8.984, 8.27], [10.031, 4.957, 6.21], [1.306, 9.171, 10.13], [1.696, 6.51, 6.358], [1.545, 0.213, 10.51], [5.316, 0.121, 11.05], [9.905, 6.927, 10.56], [3.284, 7.019, 8.394], [5.412, 4.876, 8.265], [0.587, 0.257, 15.81], [10.31, 2.516, 12.354], [6.799, 4.967, 11.335], [1.871, 3.975, 6.949], [4.842, 3.656, 12.465], [6.883, 3.196, 5.985], [0.714, 3.878, 12.53], [3.633, 3.923, 13.469], [3.531, 8.483, 6.258], [2.284, 3.511, 12.716], [0.426, 2.668, 5.224], [4.849, 6.642, 13.84], [5.512, 3.273, 8.38], [0.095, 1.511, 8.212], [0.573, 4.762, 11.199], [7.891, 7.388, 12.042], [10.042, 8.534, 12.826], [0.251, 4.425, 13.991], [6.562, 4.777, 5.855], [3.854, 8.778, 10.679], [7.226, 10.359, 12.676], [8.558, 10.135, 9.256], [9.449, 0.382, 8.114], [4.343, 6.039, 6.179], [8.344, 2.953, 5.377], [6.756, 0.704, 11.382], [5.511, 2.998, 9.962], [5.29, 6.907, 12.322], [0.892, 5.282, 7.05], [4.426, 1.811, 6.138], [4.299, 2.592, 7.561], [5.72, 2.302, 5.289], [7.446, 1.798, 23.346], [0.583, 2.526, 19.694], [2.193, 0.655, 23.765], [1.674, 5.446, 18.402], [3.946, 1.805, 23.345], [6.024, 9.798, 19.905], [9.091, 0.1, 18.49], [2.19, 5.909, 23.773], [0.443, 3.058, 21.766], [9.193, 8.348, 23.714], [5.581, 7.247, 19.652], [7.124, 0.924, 18.458], [3.944, 2.902, 19.589], [5.698, 0.655, 23.768], [6.272, 6.201, 14.562], [1.723, 7.429, 18.604], [2.387, 1.653, 19.949], [7.42, 2.886, 19.676], [0.502, 0.692, 18.676], [0.441, 5.584, 21.958], [3.941, 7.059, 23.343], [2.443, 0.079, 18.512], [9.194, 9.716, 22.236], [4.719, 2.29, 16.332], [7.456, 8.154, 19.64], [5.727, 4.248, 20.097], [0.311, 3.728, 15.85], [10.121, 5.99, 18.676], [9.191, 5.907, 23.776], [0.443, 1.801, 23.346], [5.695, 9.72, 22.24], [3.821, 1.45, 17.949], [5.693, 5.911, 23.772], [2.464, 9.467, 20.121], [6.87, 8.711, 15.411], [3.707, 5.948, 18.654], [7.446, 0.333, 21.948], [5.693, 3.097, 23.72], [9.194, 3.093, 23.728], [2.192, 9.722, 22.236], [2.19, 8.35, 23.709], [0.442, 8.31, 21.756], [7.444, 7.056, 23.345], [0.442, 0.337, 21.95], [9.193, 4.466, 22.253], [7.453, 3.056, 21.767], [5.69, 8.351, 23.715], [1.147, 5.537, 16.455], [3.944, 8.311, 21.756], [4.613, 3.785, 17.77], [5.699, 5.544, 18.462], [2.201, 4.188, 20.031], [9.112, 1.849, 19.703], [4.961, 8.915, 16.171], [7.279, 3.912, 17.87], [7.448, 8.305, 21.758], [3.942, 5.583, 21.96], [5.171, 0.341, 15.734], [3.947, 0.337, 21.952], [5.693, 4.471, 22.25], [2.195, 3.096, 23.72], [5.642, 1.68, 20.0], [9.058, 4.35, 20.036], [0.791, 3.48, 17.959], [0.442, 7.058, 23.342], [6.004, 6.99, 16.958], [3.577, 7.842, 19.547], [9.192, 0.65, 23.766], [8.959, 9.536, 20.166], [7.445, 5.583, 21.959], [2.19, 4.469, 22.249], [3.945, 3.058, 21.763], [6.677, 2.659, 15.926], [3.985, 9.038, 17.962], [7.526, 0.481, 14.679], [10.392, 7.653, 16.74], [7.634, 3.352, 16.633], [7.806, 6.179, 19.162], [8.9, 3.378, 16.184], [6.203, 0.549, 19.432], [4.234, 7.914, 14.674], [10.352, 9.655, 13.487], [0.958, 0.404, 12.055], [10.496, 1.208, 12.555], [1.651, 9.964, 16.749], [9.544, 0.112, 16.411], [0.591, 9.56, 14.639], [8.582, 6.632, 15.902], [8.37, 8.73, 17.943], [0.923, 1.804, 15.519], [4.081, 10.12, 10.792], [9.02, 5.512, 19.261]]}, "structure_after_r2SCAN": {"cell_angstrom": [10.5, 10.5, 29.0], "elements": "O O O O O Si Si O Si Si Si Si O O O O O O Si O O O Si O Si Si O Si Si O O O O O O Si O O O O Si O O O O Si Si Si O O O Si Si Si O O O O O O O Si O O O Si O O Si Si O O Hf Hf O Hf Hf O Hf O O O O O Hf O O O O Hf O O Hf Hf Hf Hf Hf O Hf O O Hf Hf O O O O O O O O Hf O O Hf O Hf O O O O O Hf O O Hf O O O O O Hf O O O O Hf O Hf O O O Hf O O O La La B O O B O B O B O O O O O O B B", "tags": "11100010101011010011110001001100010111001110101101010011110111000111000021212112221112111112212111112221211122222222222121111112212221112112122211111111111111111111", "positions_angstrom": [[7.521, 0.684, 9.921], [2.09, 6.853, 10.442], [9.763, 0.583, 13.456], [3.056, 2.138, 5.347], [9.836, 2.84, 7.639], [6.588, 8.017, 8.596], [7.235, 7.055, 15.562], [6.633, 6.939, 7.392], [2.724, 8.197, 9.582], [5.746, 5.693, 6.904], [6.12, 3.528, 11.375], [9.728, 3.36, 6.085], [9.186, 9.459, 10.576], [3.813, 3.007, 14.796], [7.892, 8.933, 8.442], [0.706, 1.336, 9.72], [4.562, 0.267, 6.514], [6.863, 2.815, 7.579], [6.693, 6.585, 11.409], [3.03, 0.539, 10.835], [6.973, 2.245, 11.922], [6.464, 7.24, 9.977], [1.737, 2.535, 6.18], [1.404, 1.349, 7.256], [3.181, 6.99, 6.76], [0.736, 6.068, 10.142], [0.522, 5.616, 8.588], [4.098, 9.515, 7.38], [9.306, 8.107, 11.459], [3.806, 5.454, 13.947], [2.936, 9.624, 8.532], [5.341, 8.984, 8.27], [10.031, 4.957, 6.21], [1.296, 9.098, 10.092], [1.696, 6.51, 6.358], [1.522, 0.129, 10.452], [5.271, 0.176, 11.111], [9.948, 6.96, 10.554], [3.284, 7.019, 8.394], [5.412, 4.876, 8.265], [0.872, 0.232, 15.62], [10.458, 2.536, 12.186], [6.901, 4.954, 11.307], [1.871, 3.975, 6.949], [4.962, 3.66, 12.48], [6.883, 3.196, 5.985], [0.818, 3.903, 12.456], [3.722, 3.914, 13.435], [3.531, 8.483, 6.258], [2.384, 3.537, 12.645], [0.426, 2.668, 5.224], [4.937, 6.602, 13.803], [5.512, 3.273, 8.38], [0.095, 1.511, 8.212], [0.621, 4.788, 11.156], [7.955, 7.385, 12.052], [10.1, 8.621, 12.801], [0.332, 4.397, 13.923], [6.562, 4.777, 5.855], [3.874, 8.774, 10.677], [7.291, 10.322, 12.594], [8.551, 10.134, 9.239], [9.449, 0.382, 8.114], [4.343, 6.039, 6.179], [8.344, 2.953, 5.377], [6.755, 0.696, 11.351], [5.534, 2.996, 9.965], [5.35, 6.86, 12.282], [0.892, 5.282, 7.05], [4.426, 1.811, 6.138], [4.299, 2.592, 7.561], [5.72, 2.302, 5.289], [7.676, 1.787, 23.212], [0.804, 2.515, 19.565], [2.423, 0.644, 23.632], [1.884, 5.461, 18.254], [4.176, 1.794, 23.212], [6.254, 9.797, 19.778], [9.32, 0.077, 18.34], [2.42, 5.897, 23.64], [0.673, 3.047, 21.633], [9.423, 8.337, 23.581], [5.791, 7.242, 19.549], [7.355, 0.918, 18.32], [4.153, 2.886, 19.46], [5.928, 0.643, 23.635], [6.375, 6.164, 14.502], [1.94, 7.446, 18.425], [2.601, 1.636, 19.836], [7.648, 2.878, 19.54], [0.725, 0.686, 18.535], [0.671, 5.572, 21.825], [4.171, 7.047, 23.209], [2.654, 0.058, 18.385], [9.424, 9.705, 22.103], [4.887, 2.276, 16.216], [7.664, 8.15, 19.497], [5.954, 4.238, 19.984], [0.479, 3.7, 15.763], [10.335, 6.009, 18.55], [9.421, 5.895, 23.642], [0.672, 1.79, 23.212], [5.925, 9.708, 22.107], [4.041, 1.435, 17.854], [5.923, 5.899, 23.639], [2.668, 9.45, 20.002], [7.002, 8.683, 15.301], [3.912, 5.938, 18.566], [7.676, 0.322, 21.814], [5.923, 3.086, 23.587], [9.424, 3.082, 23.595], [2.422, 9.711, 22.103], [2.42, 8.338, 23.575], [0.672, 8.298, 21.622], [7.674, 7.044, 23.212], [0.672, 0.325, 21.817], [9.423, 4.454, 22.12], [7.683, 3.045, 21.633], [5.919, 8.34, 23.581], [1.335, 5.532, 16.328], [4.174, 8.299, 21.623], [4.809, 3.78, 17.66], [5.895, 5.538, 18.353], [2.412, 4.181, 19.906], [9.334, 1.84, 19.566], [5.109, 8.924, 16.054], [7.471, 3.914, 17.749], [7.678, 8.294, 21.625], [4.172, 5.572, 21.826], [5.326, 0.342, 15.626], [4.177, 0.325, 21.819], [5.923, 4.46, 22.117], [2.425, 3.085, 23.587], [5.868, 1.672, 19.864], [9.285, 4.347, 19.902], [1.006, 3.487, 17.849], [0.671, 7.046, 23.209], [6.203, 6.978, 16.881], [3.791, 7.833, 19.422], [9.422, 0.638, 23.633], [9.195, 9.524, 20.022], [7.675, 5.571, 21.826], [2.42, 4.458, 22.116], [4.175, 3.047, 21.63], [6.835, 2.66, 15.812], [4.218, 9.042, 17.879], [7.679, 0.439, 14.579], [10.586, 7.643, 16.531], [7.807, 3.316, 16.526], [8.022, 6.172, 19.051], [9.089, 3.266, 16.121], [6.427, 0.544, 19.29], [4.336, 7.884, 14.626], [10.675, 9.81, 13.19], [0.806, 0.247, 12.027], [10.479, 1.265, 12.51], [1.953, 9.967, 16.577], [9.863, -0.059, 16.275], [0.992, 9.721, 14.334], [8.742, 6.616, 15.767], [8.558, 8.728, 17.807], [1.121, 1.82, 15.448], [4.062, 10.114, 10.841], [9.238, 5.514, 19.13]]}, "run_times": ["melt and quench of 2 cells with the learned potential PET-MAD, 64 runs (164 atoms): 2,804 to 8,060 s each on 4 vCPUs (AMD EPYC, Intel Xeon).", "r²SCAN relaxation, 128 runs (164 atoms): 140 to 1,223 s each on 16 vCPUs (AMD EPYC, Intel Xeon).", "HSE06 single point, 4 runs (164 atoms): 433 to 554 s each on 16 vCPUs (AMD EPYC)."]}